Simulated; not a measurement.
{"fragment": "Ir(PF3)2", "formula": "IrP2F6", "face": "IrSi(011)", "about": "Part of a network of reactions for the thermal atomic layer deposition of IrSi on itself. The slab was cut from the crystal at rev-vdW-DF2's lattice (a = 5.556, b = 3.295, c = 6.265 Å), and is 7.4 Å thick, with its lowest 50% of atoms held and Si outermost. In rev-vdW-DF2 it had the lowest surface energy, by only 1 to 3%, of 38 endings of 9 low-index faces that aren't polar, each in its smallest cell, at chemical potentials midway between those of the film's equilibria with its two neighbouring solids. In rev-vdW-DF2's tests of this slab with Cl, CO and an adatom, a finer k-mesh than the energies' moved an energy of adsorption by up to 0.03 eV (1.6%), and more held layers by 0.07 eV (4.1%), where the percentages are of those energies' mean size.", "method": "Plane-wave PAW DFT. rev-vdW-DF2 made the structures and vibrations, from starts that learned potentials proposed, and r²SCAN+rVV10, optB88-vdW and RPBE are single points on those structures. optB88-vdW is close kin to rev-vdW-DF2, so their agreement shows little, and RPBE has no dispersion, so it binds large fragments too weakly. A star marks what is adsorbed. Each fragment is alone in its cell on a clean face, where a film that grows is crowded and rough. Energies are electronic, with no zero-point energy unless they say so. The slab is Ir48Si48, with its lowest 48 atoms held, in a cell of 1.57 nm² by 25 Å, with a dipole correction. Its k-mesh is 2×2 shifted for structures and 2×2 shifted for energies, which are extrapolated from a Gaussian smearing of 0.2 eV. Each energy had a search for lower electronic states. rev-vdW-DF2's also tested for a magnet, and the other methods have spin only where it found one. Free molecules and solids were relaxed in rev-vdW-DF2 too, in cells and meshes of their own, and each method has one cutoff for them and the slab. Atoms count as bonded within 1.22 times the sum of their covalent radii plus 0.1 Å, and hollows of different stacking aren't told apart. Wavenumbers are with the slab held still, so by the reduced mass the stretch of a bond to one of its atoms is too low, by up to about half where that atom is much the lighter.", "search": "The learned potential PET-MAD relaxed 112 starts, which were made by docking it at random sites. It then tried 96 changes to the lowest. Another learned potential relaxed 144 more starts. DFT relaxed 5 of the proposed structures.", "known_errors": ["Against 9 binding energies of H, O and small molecules on Ru, Rh and Ir, derived from measurements, the mean absolute error was 0.33 eV (29% of the mean size) in rev-vdW-DF2, 0.49 (43%) in r²SCAN+rVV10, 0.33 (29%) in optB88-vdW and 0.29 (25%) in RPBE. In rev-vdW-DF2, all of them were too strong. RPBE's error is mostly that of NH₃ and two alkanes, which it binds too weakly or not at all. In rev-vdW-DF2, 7 differences between them of over 0.2 eV (0.61 on average) were 25% off, and 100% had the right sign. So rev-vdW-DF2 missed our pass mark (0.2 eV and 25%, with differences under 50% off and 85% right in sign). Trends between faces are barely tested. No measured case had a halogen, a precursor or a large ligand, or was on Mo or a compound.", "In all 26 whole reactions that were checked against tabulated enthalpies (of metal halides, carbonyls and RuO₄), all four methods put the way from the gaseous precursor to the film too far uphill, by a mean 1.6 to 1.9 eV a molecule (47% to 57% of the mean size). Their spread doesn't show this error, and how it's shared among the steps is unknown.", "A random 75 early fragments were searched again, about three times as hard and from another seed. In rev-vdW-DF2 that found a state over 0.1 eV lower (3% of a mean formation energy) in 6 of them, by at most 0.8 eV. The larger ones among them had had about 50 to 65 starts on PET-MAD, where later ones have 112."], "first_starts_that_became_something_else_on_PET-MAD": {"Ir(PF2)(PF3)* + F*": 31, "Ir(PF2)2* + 2 F*": 8, "Ir(PF)(PF3)* + 2 F*": 7, "Ir(PF2)(PF)* + 3 F*": 2, "others": 4}, "formation_energy_eV": {"reaction": "Ir(solid) + 6 HF(g) + 2 PH3(g) → Ir(PF3)2* + 6 H2(g)", "rev-vdW-DF2": -5.64, "r²SCAN+rVV10": -6.49, "optB88-vdW": -5.91, "RPBE": -3.82, "range": "2.67 eV, 49% of their mean size (0.85 eV without RPBE)", "signs": "agree"}, "in_rev-vdW-DF2": {"bonded": "Ir to 4 Ir and 2 Si", "bonds_to_the_slab_Å": {"Ir1–Si(s)": [2.33, 2.66], "Ir1–Ir(s)": [2.78, 2.83, 2.95, 2.99]}, "own_bonds_Å": {"Ir1–P3": 2.19, "F2–P3": 1.58, "P3–F4": 1.57, "P3–F5": 1.58, "Ir1–P7": 2.19, "F6–P7": 1.57, "P7–F8": 1.58, "P7–F9": 1.58}, "bader_charge_e": -0.45, "bader_charges_e": {"Ir1": -0.57, "F2": -0.79, "P3": 2.47, "F4": -0.81, "F5": -0.8, "F6": -0.81, "P7": 2.46, "F8": -0.79, "F9": -0.8}, "work_function_eV": {"clean": 4.95, "with_it": 5.09}, "d_band_centre_of_the_bonded_atoms_when_clean_eV": -2.11, "largest_move_of_a_slab_atom_Å": 0.25, "wavenumbers_cm-1": "31 37 43 46 49 80 92 106 125 198 203 220 226 252 264 346 354 363 371 497 509 799 816 823 830 838 851", "poses_and_their_eV_above_it_on_the_structures_mesh": [["Ir to 4 Ir and 2 Si", 0.0], ["Ir to 2 Ir and 2 Si", 0.16], ["Ir to 2 Ir and 2 Si", 0.17]], "structure_Å": "Ir1 0.00 0.00 1.04; F2 -0.28 -1.33 3.97; P3 -0.96 -1.27 2.55; F4 -1.16 -2.82 2.35; F5 -2.42 -0.93 3.03; F6 1.78 2.58 2.22; P7 1.18 1.15 2.49; F8 0.44 1.51 3.83; F9 2.46 0.50 3.15; Si(s) 0.11 -0.03 -1.61; Ir(s) 0.79 -2.23 -0.73; Ir(s) 0.23 2.29 -0.86; Ir(s) 2.34 0.38 -0.49; Ir(s) -1.82 -1.23 -0.66; Si(s) -1.78 1.23 0.18"}, "run_times": ["a search for a fragment's poses with the learned potential PET-MAD (105 atoms): 1,025 s on 16 vCPUs (Intel Xeon).", "relaxations with a learned potential, and not DFT (105 atoms): 29 s on one shared H100.", "rev-vdW-DF2 relaxation of a slab, 6 runs (96 to 105 atoms): 55 to 932 s each on 16 vCPUs (AMD EPYC, Intel Xeon).", "rev-vdW-DF2 single point on a slab, with a search for lower electronic states, 3 runs (96 to 105 atoms): 29 to 408 s each on 16 vCPUs (AMD EPYC, Intel Xeon).", "r²SCAN+rVV10 single point on a slab, with a search for lower electronic states, 2 runs (96 to 105 atoms): 116 to 234 s each on 16 vCPUs (AMD EPYC).", "optB88-vdW single point on a slab, with a search for lower electronic states, 2 runs (96 to 105 atoms): 31 to 33 s each on 16 vCPUs (AMD EPYC).", "RPBE single point on a slab, with a search for lower electronic states, 2 runs (96 to 105 atoms): 21 to 133 s each on 16 vCPUs (AMD EPYC, Intel Xeon).", "rev-vdW-DF2 force constants of an adsorbate by finite differences in the DFT code, 2 runs (105 atoms): 544 to 975 s each on 16 vCPUs (AMD EPYC, Intel Xeon)."]}